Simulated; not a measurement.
{"formula": "BaCa2YPt", "space_group": "P4/mmm", "property": "magnetic ground state among collinear orders", "method": {"name": "r²SCAN", "program": "dft", "known_error": "On metals with no moment on V to Ni or in an f shell in our tests, it told rightly whether a magnet has a net moment or is an antiferromagnet in 4 of 7, gave moments to 7 of 18 that have no magnetic order, and made weak magnets' moments several times too large. Its competing phases and elements may have used any of our builds. Put on one zero, their energies agreed within 0.13 meV per atom in nine of ten, but about one magnetic run in fifty ended in another state."}, "notes": ["The moments are spins alone, and a site's is that within a sphere whose radius is about 0.4 of its atom's shortest bond.", "The values with spin–orbit coupling rest on a further run, with no atom moved and the spins started along c. All the others leave it out.", "The polarisation is averaged over about 0.1 eV."], "caution": "Some of these results are doubtful; see the notes after them.", "values": {"magnetic_order": "ferromagnetic", "kind_of_order_is_decided_in_this_method": true, "net_moment_μB_per_formula_unit": 0.23, "magnetisation_T": 0.015, "site_moments_μB": {"Ba": 0.09, "Y": -0.03, "Pt": 0.04}, "spin_polarisation_at_fermi_level_percent": 13, "with_spin_orbit": {"net_spin_moment_μB_per_formula_unit": 0.25}, "without_it_on_the_same_k_points": {"net_spin_moment_μB_per_formula_unit": 0.16}, "list_of_orders": [{"order": "parallel spins", "energy_meV_per_magnetic_atom": 0}, {"order": "no moments", "energy_meV_per_magnetic_atom": 8.2}]}, "structure": {"cell": {"a": 5.826, "c": 5.47}, "sites": [["Ba", "1a", 0, 0, 0], ["Ca", "2e", 0, 0.5, 0.5], ["Y", "1c", 0.5, 0.5, 0], ["Pt", "1d", 0.5, 0.5, 0.5]], "relaxed_in": "r²SCAN", "starting_structure": "a calculated one from the Alexandria database"}, "ground_state": {"method": "r²SCAN", "program": "dft", "energy_above_hull_meV_per_atom": 78}, "notes_on_the_results": {"notes": ["By their coarse meshes of k-points, the list's energies can be several meV off.", "DFT often gives a metal weak moments that the real one lacks, so this one's may not be real.", "This is the lowest state found from six collinear starts. The list's distances and energies, per Ba, are from rougher runs with fewer k-points, on the structure relaxed from parallel spins. With the two compared states relaxed and with the full k-points, the best other state lies 8.4 meV per Ba higher.", "Its states at the Fermi level have no value with spin–orbit coupling, since the ground state and the further runs with it and without it don't all have the same net moment, which may or may not be the coupling's doing."]}}